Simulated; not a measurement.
{"formula": "K4Pu3TiTe8", "space_group": "R-3m", "property": "magnetic ground state among collinear orders", "method": {"name": "r²SCAN+rVV10", "program": "dft", "known_error": "On compounds of Ce, Yb and the actinides in our tests, it told rightly whether a magnet has a net moment or is an antiferromagnet in 29 of 41, and gave moments to 30 of 43 that have no magnetic order."}, "notes": ["The moments are spins alone, and a site's is that within a sphere whose radius is about 0.4 of its atom's shortest bond.", "A label such as Te1 counts that element's sites, in the structure's order.", "A partly filled 5f shell has several states in r²SCAN, and a calculation can end in one that is up to 0.1 eV per atom above the lowest, with another gap and another ranking of the magnetic orders.", "The moments on plutonium are the spins alone, without the orbital moment, which opposes the spin and is usually as large or larger. The real moments on plutonium, and their order, may be quite different, or they may vanish. With five 5f electrons plutonium's real moment is about 1 μB at most, and with six it is zero, so a larger spin here doesn't mean a larger real moment.", "Spin–orbit coupling, which is left out, splits the 5f bands of plutonium, and may change the band gap markedly.", "Without a U, the gap in r²SCAN+rVV10 of a compound with moments on an open d shell can be several times too narrow."], "caution": "Some of these results are doubtful; see the notes after them.", "structure": {"cell": {"a": 8.959, "c": 24.188}, "sites": [["K", "3a", 0, 0, 0], ["K", "9e", 0.5, 0, 0], ["Pu", "9d", 0.5, 0, 0.5], ["Ti", "3b", 0, 0, 0.5], ["Te", "6c", 0, 0, 0.2395], ["Te", "18h", 0.1563, 0.8437, 0.5684]], "relaxed_in": "r²SCAN+rVV10", "starting_structure": "a calculated one from the Alexandria database"}, "values": {"magnetic_order": "ferromagnetic", "kind_of_order_is_decided_in_this_method": false, "net_moment_μB_per_formula_unit": 16.0, "magnetisation_T": 0.33, "site_moments_μB": {"Pu": 4.98, "Ti": 0.99, "Te1": -0.09, "Te2": -0.07}, "list_of_orders_from_another_structure_or_filling": [{"order": "spins opposed in 2/3 of the Pu–Pu pairs at 4.48 Å, 1/3 of the Pu–Ti pairs at 4.48 Å and 2/3 of the Pu–Pu pairs at 8.46 Å", "energy_meV_per_magnetic_atom": -14.0}, {"order": "spins opposed in 2/3 of the Pu–Pu pairs at 4.48 Å, 2/3 of the Pu–Ti pairs at 4.48 Å and 2/3 of the Pu–Pu pairs at 8.46 Å", "energy_meV_per_magnetic_atom": -5.0}, {"order": "parallel spins", "energy_meV_per_magnetic_atom": 0}, {"order": "Pu opposed to Ti (spins opposed in none of the Pu–Pu pairs at 4.48 Å, all of the Pu–Ti pairs at 4.48 Å and none of the Pu–Pu pairs at 8.46 Å)", "energy_meV_per_magnetic_atom": 20}]}, "ground_state": {"method": "r²SCAN+rVV10", "program": "dft", "energy_above_hull_meV_per_atom": 16}, "notes_on_the_results": {"notes": ["By their coarse meshes of k-points, the list's energies can be several meV off.", "The runs in the list of orders had another structure, spin state or filling of the orbitals than the ground state, so their energies don't measure the coupling of its spins.", "The magnetic order is undecided, since an order that lay near or below parallel spins in rougher runs has no final run on this structure. The values are for the lowest that has one.", "This is the lowest state found from six collinear starts. The list's distances and energies, per Pu or Ti atom, are from rougher runs with fewer k-points, on the structure to which parallel spins first relaxed. With the two compared states relaxed and with the full k-points, the best other state lies 17.4 meV per Pu or Ti atom higher. The list leaves out further states, from +4.8 up. In the list, the states at 0 and +20 are metals.", "Parallel spins gain 32 meV per Pu or Ti atom by a distortion that changes the crystal's symmetry, to which an opposed order led. Much of that gain may come from another filling of the f orbitals, and not from the atoms' moves.", "A distortion to a lower symmetry shifts atoms by up to 0.01 Å, which is averaged out in the structure that is given. Before that averaging, Ti has 6 Te (4 at 2.93 and 2 at 2.95 Å).", "Another order, which lay 5.0 meV per Pu or Ti atom below parallel spins in the rougher runs, has no final run on this state's structure. So their lead may be smaller.", "Its bands and formation energy have no values with spin–orbit coupling, since the further runs for that didn't find the crystal's gap again, even without the coupling.", "The sizes of their spin moments in μB with the coupling, and in brackets without it, are: Pu 4.78 (4.97), Ti 1.00 (1.01), net 15.58 (16.00) per formula unit."]}}